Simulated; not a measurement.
{"step": "BC* → B* + C*", "face": "Rh(111)", "about": "Part of a survey of atoms and small clusters of C, B, Si and P, some with N or O, which a precursor or co-reactant might leave in the thermal atomic layer deposition of Rh on itself. The slab was cut from the crystal at rev-vdW-DF2's lattice (a = 3.811 Å), and is 6.6 Å thick, with its lowest 50% of atoms held. In rev-vdW-DF2's tests of this slab with Cl, CO and an adatom, a finer k-mesh than the energies' moved an energy of adsorption by up to 0.01 eV (0.6%), a wider cell (where the site was the same) by 0.04 eV (2.1%), and more held layers by 0.06 eV (3.0%), where the percentages are of those energies' mean size. The clean slab has no moment in rev-vdW-DF2, but r²SCAN+rVV10 has a magnetic state that is 3 meV an atom lower, which isn't used.", "method": "Plane-wave PAW DFT in our DFT code. rev-vdW-DF2 made the structures and vibrations, from starts that learned potentials proposed, and r²SCAN+rVV10, optB88-vdW and RPBE are single points on those structures. optB88-vdW is close kin to rev-vdW-DF2, so their agreement shows little, and RPBE has no dispersion, so it binds large fragments too weakly. A star marks what is adsorbed. Each fragment is alone in its cell on a clean face, where a film that grows is crowded and rough. Energies are electronic, with no zero-point energy unless they say so. The slab is Rh64, with its lowest 32 atoms held, in a cell of 1.01 nm² by 20 Å, with a dipole correction. Its k-mesh is 2×2 shifted for structures and 3×3 shifted for energies, which are extrapolated from a Gaussian smearing of 0.2 eV. Each energy had a search for lower electronic states. rev-vdW-DF2's also tested for a magnet, and the other methods have spin only where it found one. Wavenumbers are with the slab held still, so by the reduced mass the stretch of a bond to one of its atoms is too low, by up to about half where that atom is much the lighter. Reactants and products are each at their lowest found, and apart, from runs that aren't among those timed here. Atoms count as bonded within 1.22 times the sum of their covalent radii plus 0.1 Å, and hollows of different stacking aren't told apart.", "search": "The learned potential PET-MAD began 18 scans and 40 guesses with the bonds half made, and refined the lowest, which it also tried at 24 other places. Another learned potential climbed from 32 copies of the lowest tops. DFT tried 2 of the lowest paths, and a lower one may exist. Moves between sites and conformers are taken to be faster than the step. One calculator jumped between all these structures, which is the likely cause of any warning on its trajectory's energy.", "known_errors": ["Against 15 barriers of small molecules on Ru, Rh, Ir and NiAl, derived from measurements (three are those of functionals that match molecular beams, one of them RPBE), the mean absolute error was 0.41 eV (46% of the mean size) in rev-vdW-DF2, 0.50 (55%) in r²SCAN+rVV10, 0.35 (39%) in optB88-vdW and 0.16 (18%) in RPBE. On average rev-vdW-DF2 put the 7 from the gas 0.56 eV (77%) too low, the 5 splittings on the surface 0.29 eV (31%) too low and the 3 recombinations 0.28 eV (22%) too high. In rev-vdW-DF2, 29 differences between them of over 0.2 eV (0.87 on average) were 58% off, and 86% had the right sign. So rev-vdW-DF2 missed our pass mark (0.2 eV and 25%, with differences under 50% off and 85% right in sign). RPBE met it. Trends between faces are barely tested. No measured case had a halogen, a precursor or a large ligand, or was on Mo or a silicide.", "No measured case had B, Si, P, a bare cluster or a C–C scission, and the error in an energy of formation grows with each atom.", "A random 162 steps were searched again on PET-MAD alone, about three times as hard and from another seed. In rev-vdW-DF2 its top was over 0.1 eV lower (about 14% of a typical barrier) in 24, and that much higher in 11. Only 10 of the lower ones were converged saddles that lead to the products, and those were at most 0.5 eV lower.", "As a test of the program alone, VASP made r²SCAN+rVV10 single points on the same structures for 1099 steps of smaller fragments without spin. Its barriers differed from our DFT code's by a mean 0.004 eV (0.6% of their mean size), and by at most 0.03."], "outcome": "The top is a saddle that was converged on DFT's forces, with a negative curvature along its mode. DFT relaxations from its two sides gave the structures before and after it. Those could stop at 0.05 eV/Å, so either may be a shelf and no true minimum.", "top_above_the_reactants_eV": {"rev-vdW-DF2": 0.83, "r²SCAN+rVV10": 0.82, "optB88-vdW": 0.84, "RPBE": 0.87, "range": "0.05 eV, 6% of their mean size (0.02 eV without RPBE)"}, "reaction_energy_eV": {"rev-vdW-DF2": -0.29, "r²SCAN+rVV10": -0.42, "optB88-vdW": -0.28, "RPBE": -0.2, "range": "0.22 eV, 74% of their mean size (0.14 eV without RPBE)", "signs": "agree"}, "rates": {"about": "By transition-state theory, at kT/h over the highest in free energy of the top and the two sides, with no tunnelling, diffusion or count of equivalent paths. Where two fragments meet, a constant is per site, and is to be multiplied by both coverages. The adsorbate's atoms vibrate harmonically on a rigid slab, with imaginary modes and those under 50 cm⁻¹ raised to that, which understates the entropy of what is loosely bound.", "°C": [200, 300, 400], "forward": {"rev-vdW-DF2_zero_point_change_to_the_top_eV": -0.03, "rev-vdW-DF2_prefactor_over_the_top_at_300_°C_per_s": "6.5e+12", "log10_rate_constant_per_s": {"rev-vdW-DF2": [4.3, 5.8, 6.9], "r²SCAN+rVV10": [4.4, 5.9, 7.0], "optB88-vdW": [4.1, 5.7, 6.8], "RPBE": [3.8, 5.4, 6.6], "range": [0.6, 0.5, 0.4], "range_without_RPBE": [0.3, 0.2, 0.2]}}, "backward": {"rev-vdW-DF2_zero_point_change_to_the_top_eV": -0.03, "rev-vdW-DF2_prefactor_over_the_top_at_300_°C_per_s": "8.5e+12", "log10_rate_constant_per_s": {"rev-vdW-DF2": [1.2, 3.3, 4.8], "r²SCAN+rVV10": [0.1, 2.3, 3.9], "optB88-vdW": [1.2, 3.3, 4.8], "RPBE": [1.7, 3.7, 5.1], "range": [1.6, 1.4, 1.2], "range_without_RPBE": [1.1, 1.0, 0.9]}}}, "in_rev-vdW-DF2": {"apart": {"BC*": "B to 3 Rh; C to 3 Rh", "B*": "B to 3 Rh", "C*": "C to 3 Rh"}, "along_the_path": {"before": {"eV_against_the_top_on_the_structures_mesh": -0.79, "parting_B1–C2_Å": 1.53, "bonded": "B to 3 Rh; C to 3 Rh"}, "top": {"eV_against_the_top_on_the_structures_mesh": 0.0, "parting_B1–C2_Å": 2.11, "bonded": "B to 4 Rh; C to 3 Rh"}, "after": {"eV_against_the_top_on_the_structures_mesh": -0.88, "parting_B1–C2_Å": 3.01, "bonded": "B to 3 Rh; C to 3 Rh"}}, "at_the_top": {"bonds_to_the_slab_Å": {"B1–Rh(s)": [1.9, 1.93, 2.61, 2.65], "C2–Rh(s)": [1.89, 1.9, 1.97]}, "bader_charge_e": 0.03, "bader_charges_e": {"B1": 0.46, "C2": -0.43}, "work_function_eV": {"clean": 5.43, "with_it": 5.51}, "d_band_centre_of_the_bonded_atoms_when_clean_eV": -1.77, "largest_move_of_a_slab_atom_Å": 0.16, "wavenumbers_cm-1": "346i 408 469 538 562 596", "structure_Å": "B1 0.00 0.00 1.29; C2 -2.07 -0.40 1.12; Rh(s) -0.68 -1.35 0.08; Rh(s) -2.00 1.20 0.12; Rh(s) 2.02 -1.20 0.07; Rh(s) 0.74 1.25 0.08; Rh(s) -3.43 -1.24 0.10"}}, "run_times": ["a search for a fragment's poses with the learned potential PET-MAD (66 atoms): 93 s on 16 vCPUs (AMD EPYC).", "a search for a step's saddles with the learned potential PET-MAD (66 atoms): 376 s on 16 vCPUs (Intel Xeon).", "rev-vdW-DF2 search for a saddle and its ends in our DFT code, with the learned potential PET-MAD choosing the steps (66 atoms): 536 s on 16 vCPUs (Intel Xeon).", "rev-vdW-DF2 relaxation of a slab in our DFT code (64 atoms): 27 s on 16 vCPUs (AMD EPYC).", "rev-vdW-DF2 single point on a slab in our DFT code, with a search for lower electronic states, 3 runs (64 to 66 atoms): 15 to 311 s each on 16 vCPUs (AMD EPYC, Intel Xeon).", "r²SCAN+rVV10 single point on a slab in our DFT code, with a search for lower electronic states, 2 runs (64 to 66 atoms): 103 to 105 s each on 16 vCPUs (AMD EPYC).", "optB88-vdW single point on a slab in our DFT code, with a search for lower electronic states, 2 runs (64 to 66 atoms): 34 to 61 s each on 16 vCPUs (AMD EPYC, Intel Xeon).", "RPBE single point on a slab in our DFT code, with a search for lower electronic states, 2 runs (64 to 66 atoms): 28 to 43 s each on 16 vCPUs (AMD EPYC, Intel Xeon).", "searches for saddles and their ends with a learned potential, and not DFT (66 atoms): 19 s on one shared H100.", "rev-vdW-DF2 force constants of an adsorbate by finite differences in our DFT code (66 atoms): 138 s on 16 vCPUs (AMD EPYC)."]}